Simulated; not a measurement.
{"material": "amorphous Sb₂Se₃", "nominal_atomic_percent": {"Sb": 40.0, "Se": 60.0}, "how_its_cells_were_made": "A learned potential (a NEP) cooled 6 melts of about 100 atoms (starting temperature 1200 K) at 0.7 to 2.1 K/ps, under 0.3 GPa, and another, PET-MAD, annealed them. VASP, in r²SCAN+rVV10 without spin, then relaxed each glass's atoms and volume at 0 K. The melts were cooled under a load, which was chosen to bring six trial glasses near their measured densities. So fast a quench leaves more disorder than a real glass has, and the composition may really crystallise or unmix.", "cell": "Number 6 of 6. One cell's values scatter about the glass's.", "atoms_in_the_cell": {"Sb": 40, "Se": 60}, "structure": {"method": "A learned potential's quench, last relaxed in r²SCAN+rVV10 by our DFT code.", "cubic_cell_side_angstrom": 14.534, "positions_angstrom": {"Sb": [[9.8, 11.14, 12.99], [10.92, 6.66, 1.17], [5.54, 5.86, 9.92], [5.06, 4.34, 3.72], [1.33, 8.64, 9.35], [0.71, 14.22, 11.45], [2.85, 0.37, 14.42], [11.04, 0.51, 13.22], [13.11, 9.04, 4.48], [5.67, 8.11, 2.24], [11.85, 5.54, 6.08], [12.54, 7.38, 12.39], [13.3, 2.93, 8.87], [1.09, 6.52, 5.79], [1.94, 8.13, 1.32], [9.7, 11.47, 2.36], [10.53, 9.46, 7.4], [10.19, 1.23, 3.09], [7.45, 9.42, 5.4], [4.01, 7.29, 12.79], [9.05, 5.13, 3.71], [7.16, 11.05, 9.56], [13.43, 2.83, 0.62], [0.52, 14.37, 5.15], [10.06, 3.71, 12.03], [5.2, 12.92, 12.14], [2.46, 11.01, 11.99], [11.43, 13.95, 8.19], [9.0, 2.28, 6.64], [12.73, 10.72, 10.14], [1.14, 5.14, 11.18], [4.36, 8.35, 7.25], [6.71, 0.32, 0.57], [7.37, 0.33, 9.29], [2.04, 2.5, 2.75], [8.21, 5.61, 7.39], [12.78, 9.87, 0.86], [5.87, 4.16, 13.34], [4.3, 1.1, 6.27], [3.53, 12.69, 3.76]], "Se": [[12.19, 13.22, 10.63], [8.98, 11.28, 6.39], [10.65, 5.52, 8.38], [0.75, 10.38, 1.5], [9.51, 9.36, 0.25], [6.54, 6.94, 12.11], [13.89, 4.02, 6.51], [10.77, 8.3, 3.84], [10.19, 6.16, 12.95], [3.4, 8.79, 3.35], [12.3, 11.83, 2.5], [10.14, 1.61, 9.05], [12.49, 11.32, 13.22], [7.47, 0.17, 6.67], [5.32, 10.56, 6.38], [12.41, 2.6, 12.08], [1.14, 2.87, 9.89], [6.81, 10.35, 3.02], [0.96, 8.87, 12.09], [2.58, 5.05, 3.4], [6.94, 0.33, 12.51], [7.43, 4.18, 9.42], [4.89, 12.98, 0.55], [2.11, 6.18, 8.99], [13.89, 0.51, 8.11], [14.05, 2.53, 3.19], [3.21, 0.65, 11.84], [4.99, 0.35, 3.9], [8.93, 13.65, 3.74], [1.89, 2.05, 5.62], [13.33, 5.98, 10.33], [12.62, 11.09, 7.47], [1.4, 13.83, 2.72], [12.92, 0.27, 0.44], [5.34, 13.03, 9.36], [8.28, 6.1, 1.47], [3.86, 9.36, 9.67], [11.22, 1.6, 5.5], [4.25, 5.59, 0.24], [14.45, 6.99, 3.47], [3.99, 9.35, 14.35], [1.91, 9.02, 6.48], [8.05, 2.65, 3.68], [9.28, 13.03, 0.25], [7.48, 7.88, 8.32], [4.29, 3.92, 11.29], [11.35, 4.51, 2.62], [2.42, 12.84, 6.14], [1.41, 2.97, 14.51], [6.09, 6.59, 4.52], [4.82, 2.25, 0.5], [6.75, 10.68, 12.1], [1.38, 12.26, 9.89], [13.33, 7.61, 6.82], [5.15, 3.6, 6.21], [13.72, 6.35, 14.35], [1.07, 12.64, 13.57], [10.29, 9.62, 10.01], [9.45, 2.4, 14.22], [8.96, 12.93, 9.87]]}}, "density": {"method": "The volume that VASP's r²SCAN+rVV10 gave after the learned potential's quench.", "known_error": "It was about 4% under the measured density in 32 chalcogenide glasses and films.", "g_per_cm3": 5.2}, "thermal_conductivity": {"method": "Calculated by the harmonic theory of Allen and Feldman, in r²SCAN+rVV10 without spin, by our plane-wave PAW DFT code. That relaxed the cell's atoms again at its volume, to 0.003 eV/Å, and found its force constants by perturbation theory, at 300 eV and Γ. They were interpolated to 4×4×4 wavevectors, with the long-ranged forces of the Born charges. A mode's diffusivity sums its couplings to the others by the heat flux, and we gave that sum's delta function a Gaussian's standard deviation of 0.33 meV, which is four spacings of the lower half of the modes. The modes have Bose–Einstein statistics, and the structure is frozen at every temperature. Anharmonicity, the long free paths of sound waves, any electrons' heat and a film's interfaces are left out.", "known_error": "It usually reads low, and it failed its check on changes. For about 35 chalcogenide glasses and films at room temperature, it gave a median of about 0.75 of the measured value, and 0.6 to 1.15 for eight in ten. Most bulk selenides read about 0.7, as did Ge₂Sb₂Te₅, the best-measured film, while one laboratory's films and two Te-rich glasses mostly read high. It followed the changes among bulk Ge–Ga–Se glasses, but among like tellurides it did worse than assuming none. Other temperatures are unchecked, and many such glasses soften or crystallise below 600 K.", "cautions": ["Some of these results are doubtful; see the notes after them."], "at_300_k_w_per_m_k": 0.173, "along_x_y_and_z_at_300_k_w_per_m_k": [0.186, 0.16, 0.172], "by_temperature_w_per_m_k": {"100 K": 0.153, "150 K": 0.164, "200 K": 0.169, "250 K": 0.172, "300 K": 0.173, "400 K": 0.174, "500 K": 0.175, "600 K": 0.175}, "notes_on_the_results": {"cautions": ["In this cell, some interpolated modes away from Γ are imaginary, and are left out."]}}, "dielectric_response": {"method": "Perturbation theory in r²SCAN+rVV10 by our DFT code, on one shifted k-point, with the ions' part from the harmonic modes at Γ. One soft mode can dominate that part in a cell.", "known_error": "These weren't checked against measurements, and defect levels in a quenched cell's gap can inflate them. In 99 chalcogenide cells the electronic constant was a median 6% above that of a method in VASP, and the static one 9%. In this cell, the program warned that the k-points may be too few for this response.", "electronic_dielectric_constant": 10.4, "static_dielectric_constant": 37.6, "mean_born_charges_e": {"Sb": 3.18, "Se": -2.12}}, "notes_on_the_results": {"remarks": ["1 of the 6 melts showed Bragg peaks at first, and ended amorphous only when cooled again, faster."]}, "run_times": ["r²SCAN+rVV10 relaxation, perturbation theory with a field and Allen–Feldman sums in our DFT code (100 atoms): 1,241 s on 16 vCPUs (AMD EPYC)."]}